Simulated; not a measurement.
{"material": "amorphous SiO₂/largely crystalline HfO₂ with an oxide layer of B, at 10.9×10¹⁴ cations/cm²", "family": "thinner and thicker dipole layers between amorphous silica and largely crystalline hafnia", "design": {"dopant": "B", "codopant": null, "share": 50, "cations": 12}, "added_cations_1e14_per_cm2": {"B": 10.88}, "method": "Learned potentials made this structure. NEP89 quenched the two films, and PET-MAD relaxed them, and then, with every mass set to 25 u, melted the middle of the stack at 5000 K, held it at 3200 K for 4.5 ps, cooled it to 1400 K in 9 ps and then to 100 K, and relaxed it. r²SCAN at 500 eV (PAW, Γ point, dipole correction) then relaxed it for up to 12 steps, towards 0.12 eV/Å. Atoms tagged 0 stayed where the potentials put them, and those tagged 2 moved as one body. The undoped stacks' and crystalline oxides' values were calculated beforehand in the DFT code, with the same PAW files. A threshold shift is the vacuum step of a blank, which is the same stack with a layer of HfO₂, less this stack's. The blank's layer has as many cations as this one. What HSE06 adds to the blank is taken from a blank with eight. No cell was tested for whether bonds still join the silica to the hafnia.", "check_against_measurements": "At this dose the method failed its check. With La, Al and Y, mean shifts from the blank were 0.37 V off, where predicting no shift gives 0.29, though the three came out in the measured order. From the stack with no layer, which wasn't the check's zero, they were 0.20 V off. The measured values were interpolated or scaled from other doses, and the other elements and quantities are unchecked at this one. No measured shift was compared for B.", "limits": "There is no silicon channel, gate metal or fixed charge, and the layer was put at the interface by hand. The potentials have no explicit long-range electrostatics. PET-MAD's energies favour large dipoles more than r²SCAN's do, so it probably exaggerates differences between layers. The slab's free faces can set its gap. The melt's height is fixed by an assumed volume for each oxide, which the added thickness mostly repeats.", "note": "This is one small glass. Its step scatters from glass to glass by 0.6 to 1.2 V, depending on the layer, so only the mean of many is a prediction. A state's shares are as the DFT code divides it among the atoms, and another division would give other shares.", "zero_of_the_shifts": "The blank only adds HfO₂ to HfO₂, which should shift nothing, yet its vacuum step lies 0.41 ± 0.05 V from that of the stack with no layer, for an unknown cause. So the zero of these shifts is unsure by about that much, and those from the blank were mostly more negative than the measured ones. This layer's mean shift is negative from the blank and positive from the stack with no layer, so the calculation doesn't show which way it moves a threshold.", "threshold_shift_of_all_cells_V": {"mean": -0.184, "standard_error": 0.105, "cells": 127, "mean_from_the_stack_with_no_layer": 0.22}, "r2SCAN": {"vacuum_step_hafnia_less_silica_eV": -2.388, "slab_gap_eV": 4.14, "highest_filled_state_shares": {"O": 0.94, "Si": 0.0, "Hf": 0.04, "B": 0.02}, "lowest_empty_state_shares": {"O": 0.4, "Si": 0.0, "Hf": 0.6, "B": 0.0}, "threshold_shift_V": 0.498, "largest_force_left_eV_per_angstrom": 0.093, "dopants": {"B": {"effective_coordination_number": 2.97, "oxygen_bond_angstrom": 1.374, "share_of_its_oxygens_on_Si": 0.14, "share_of_its_oxygens_on_Hf": 0.57}}, "Si_O_Si_bridges": 46, "oxygens_on_one_Si": 4, "O_O_bonds": 0}, "structure_from_the_learned_potentials": {"cell_angstrom": [10.5, 10.5, 30.0], "elements": "O Si O O O O O O Si Si O O O Si O O O Si O O Si O O O Si Si O Si Si Si Si O O O O O O Si Si O Si O Si O O O O O Si Si O O O Si O O O Si O O Si O Si O O Si Si O O O O O Hf O O O Hf O O O O O O O O O Hf O Hf O O O O O O O Hf O O O O O Hf O Hf O O O Hf O Hf Hf Hf O O O Hf O Hf Hf O O O Hf Hf O Hf O Hf O O Hf O O O Hf O Hf Hf Hf O Hf O O O O O B O O B B O O B O B B O O O O B O O B B O B O O O B B", "tags": "110000110001111101010001101100011000100010010101110001001001010101101000212111222211222212122122111221111212222212121111211221222122111112122111111111111111111111111111111111", "positions_angstrom": [[8.928, 3.801, 12.641], [0.849, 1.014, 9.5], [7.84, 9.416, 5.869], [8.157, 5.403, 7.658], [1.144, 0.239, 6.116], [3.814, 4.537, 5.856], [7.264, 9.001, 10.372], [6.765, 0.962, 9.907], [5.002, 1.686, 6.391], [2.759, 5.348, 6.819], [5.724, 2.92, 5.646], [4.238, 1.043, 12.073], [4.778, 9.733, 10.267], [4.563, 10.01, 11.854], [7.304, 5.345, 11.654], [5.992, 7.477, 12.052], [7.448, 3.324, 9.167], [8.888, 5.079, 11.639], [1.737, 1.59, 8.238], [3.199, 9.232, 12.271], [8.158, 5.497, 6.031], [0.932, 2.723, 5.918], [3.029, 6.828, 6.238], [9.314, 4.837, 10.086], [9.836, 7.992, 11.853], [9.995, 9.21, 8.921], [9.877, 8.382, 10.29], [1.441, 2.283, 12.063], [6.322, 9.556, 6.435], [4.019, 7.942, 6.853], [8.679, 4.283, 8.709], [5.182, 5.721, 10.232], [9.784, 6.374, 12.089], [1.177, 5.092, 6.718], [6.14, 9.698, 8.053], [0.122, 8.522, 5.873], [6.74, 3.066, 17.498], [4.744, 5.787, 8.715], [5.435, 4.437, 6.1], [9.903, 0.354, 8.971], [5.827, 5.94, 11.696], [5.652, 0.36, 5.775], [0.051, 3.935, 6.496], [4.869, 5.412, 12.869], [9.838, 3.474, 7.89], [5.148, 2.935, 10.445], [8.956, 8.503, 7.909], [1.591, 10.314, 10.371], [1.728, 9.861, 11.945], [6.178, 2.341, 9.319], [4.578, 7.365, 8.29], [5.369, 8.294, 6.021], [9.338, 4.465, 5.542], [7.001, 8.717, 11.958], [8.583, 6.984, 5.631], [2.973, 9.179, 6.762], [0.647, 2.174, 10.621], [1.333, 9.26, 6.72], [5.412, 1.902, 7.937], [2.821, 3.091, 11.786], [9.041, 8.372, 6.287], [6.003, 9.825, 12.615], [1.845, 1.586, 6.618], [8.472, 8.534, 12.562], [5.596, 4.886, 7.662], [4.37, 2.602, 11.84], [6.236, 9.968, 9.604], [3.397, 1.702, 6.209], [0.646, 8.75, 12.452], [3.217, 5.222, 8.402], [0.969, 8.95, 8.276], [6.674, 5.241, 5.401], [6.449, 7.795, 24.172], [4.119, 9.594, 20.963], [10.405, 6.056, 24.546], [4.31, 6.087, 20.93], [1.038, 6.569, 18.123], [9.202, 2.642, 20.758], [2.347, 9.552, 24.593], [5.152, 9.544, 24.542], [2.666, 4.297, 22.769], [10.446, 4.308, 22.582], [6.71, 9.352, 20.473], [4.808, 1.972, 16.555], [2.348, 6.047, 24.587], [7.922, 0.798, 22.781], [6.448, 0.795, 24.169], [7.594, 9.549, 24.599], [2.902, 0.92, 20.203], [10.452, 0.799, 22.585], [8.99, 7.718, 15.484], [10.398, 2.56, 24.536], [2.672, 0.797, 22.778], [6.923, 4.875, 19.967], [5.202, 7.789, 22.584], [7.924, 7.802, 22.788], [0.146, 4.247, 20.363], [4.658, 7.647, 18.574], [6.326, 2.625, 20.695], [5.195, 4.294, 22.576], [2.342, 2.551, 24.588], [2.042, 3.464, 16.472], [5.87, 0.644, 20.536], [1.176, 2.546, 20.649], [3.8, 4.26, 16.802], [10.454, 7.813, 22.593], [1.437, 9.961, 20.707], [7.918, 4.303, 22.776], [3.786, 6.046, 23.059], [7.589, 2.549, 24.587], [9.036, 6.052, 23.072], [1.198, 4.301, 24.166], [1.03, 0.221, 17.005], [5.201, 0.791, 22.581], [0.28, 6.394, 16.338], [5.151, 6.04, 24.538], [10.426, 0.878, 20.26], [7.634, 0.863, 19.403], [8.29, 9.224, 19.074], [0.548, 8.169, 20.63], [5.147, 2.547, 24.535], [9.41, 9.512, 20.932], [1.579, 1.112, 18.757], [1.204, 7.802, 24.176], [1.198, 0.801, 24.17], [10.024, 7.84, 18.925], [3.787, 9.548, 23.064], [7.594, 6.045, 24.597], [9.032, 2.552, 23.062], [8.966, 5.795, 20.884], [10.404, 9.56, 24.556], [3.782, 2.548, 23.058], [3.809, 2.557, 21.015], [7.314, 7.187, 19.812], [4.544, 0.821, 19.128], [7.68, 2.906, 19.283], [2.303, 8.08, 18.568], [6.444, 4.296, 24.164], [4.978, 4.21, 20.446], [9.04, 9.552, 23.076], [2.672, 7.8, 22.781], [5.314, 7.868, 20.415], [9.877, 0.018, 18.505], [1.054, 6.165, 20.274], [0.069, 1.245, 15.682], [9.202, 10.015, 14.768], [1.111, 4.47, 18.395], [6.44, 10.202, 16.824], [9.202, 1.733, 13.806], [8.612, 5.601, 16.652], [0.938, 3.836, 17.14], [9.674, 0.827, 14.754], [5.071, 3.124, 13.208], [0.313, 9.035, 16.259], [4.236, 0.638, 16.515], [4.711, 4.554, 15.084], [9.728, 2.873, 13.249], [6.197, 2.022, 16.839], [3.078, 6.229, 17.379], [1.545, 0.783, 12.713], [2.92, 0.45, 16.417], [7.204, 9.262, 17.429], [9.243, 4.54, 17.27], [9.122, 4.279, 18.635], [0.579, 3.111, 13.133], [3.433, 7.36, 18.148], [9.688, 8.934, 15.497], [4.346, 4.04, 18.629], [4.892, 4.369, 13.76], [6.991, 0.946, 16.556], [5.095, 10.059, 16.577], [10.174, 3.77, 16.61], [7.768, 5.96, 20.19], [9.45, 6.586, 16.101]]}, "structure_after_r2SCAN": {"cell_angstrom": [10.5, 10.5, 30.0], "elements": "O Si O O O O O O Si Si O O O Si O O O Si O O Si O O O Si Si O Si Si Si Si O O O O O O Si Si O Si O Si O O O O O Si Si O O O Si O O O Si O O Si O Si O O Si Si O O O O O Hf O O O Hf O O O O O O O O O Hf O Hf O O O O O O O Hf O O O O O Hf O Hf O O O Hf O Hf Hf Hf O O O Hf O Hf Hf O O O Hf Hf O Hf O Hf O O Hf O O O Hf O Hf Hf Hf O Hf O O O O O B O O B B O O B O B B O O O O B O O B B O B O O O B B", "tags": "110000110001111101010001101100011000100010010101110001001001010101101000212111222211222212122122111221111212222212121111211221222122111112122111111111111111111111111111111111", "positions_angstrom": [[8.89, 4.027, 12.645], [0.838, 1.04, 9.491], [7.84, 9.416, 5.869], [8.157, 5.403, 7.658], [1.144, 0.239, 6.116], [3.814, 4.537, 5.856], [7.271, 9.047, 10.372], [6.74, 0.988, 9.918], [5.002, 1.686, 6.391], [2.759, 5.348, 6.819], [5.724, 2.92, 5.646], [4.243, 1.147, 12.02], [4.772, 9.767, 10.279], [4.576, 10.11, 11.857], [7.391, 5.655, 11.577], [5.918, 7.635, 12.052], [7.448, 3.324, 9.167], [8.939, 5.254, 11.591], [1.737, 1.59, 8.238], [3.205, 9.369, 12.326], [8.158, 5.497, 6.031], [0.932, 2.723, 5.918], [3.029, 6.828, 6.238], [9.333, 4.886, 10.061], [9.859, 8.105, 11.881], [9.995, 9.21, 8.921], [9.887, 8.439, 10.312], [1.439, 2.419, 11.991], [6.322, 9.556, 6.435], [4.019, 7.942, 6.853], [8.679, 4.283, 8.709], [5.235, 5.778, 10.202], [9.887, 6.489, 12.078], [1.177, 5.092, 6.718], [6.14, 9.698, 8.053], [0.122, 8.522, 5.873], [7.051, 3.575, 17.36], [4.744, 5.787, 8.715], [5.435, 4.437, 6.1], [9.903, 0.354, 8.971], [5.87, 6.104, 11.633], [5.652, 0.36, 5.775], [0.051, 3.935, 6.496], [4.913, 5.468, 12.736], [9.838, 3.474, 7.89], [5.149, 3.018, 10.41], [8.956, 8.503, 7.909], [1.603, 10.376, 10.385], [1.739, 9.993, 11.973], [6.167, 2.363, 9.312], [4.578, 7.365, 8.29], [5.369, 8.294, 6.021], [9.338, 4.465, 5.542], [7.002, 8.82, 11.964], [8.583, 6.984, 5.631], [2.973, 9.179, 6.762], [0.64, 2.242, 10.568], [1.333, 9.26, 6.72], [5.412, 1.902, 7.937], [2.833, 3.202, 11.738], [9.041, 8.372, 6.287], [6.035, 9.966, 12.603], [1.845, 1.586, 6.618], [8.468, 8.604, 12.577], [5.596, 4.886, 7.662], [4.375, 2.706, 11.808], [6.225, 9.994, 9.598], [3.397, 1.702, 6.209], [0.639, 8.902, 12.491], [3.217, 5.222, 8.402], [0.969, 8.95, 8.276], [6.674, 5.241, 5.401], [6.8, 8.396, 23.999], [4.468, 10.194, 20.796], [10.756, 6.657, 24.372], [4.655, 6.679, 20.762], [1.355, 7.106, 17.947], [9.544, 3.219, 20.616], [2.698, 10.154, 24.419], [5.503, 10.145, 24.368], [3.017, 4.898, 22.595], [10.797, 4.909, 22.409], [7.045, 9.929, 20.327], [5.099, 2.466, 16.459], [2.699, 6.648, 24.413], [8.273, 1.399, 22.608], [6.799, 1.397, 23.995], [7.945, 10.15, 24.425], [3.202, 1.539, 20.005], [10.804, 1.4, 22.412], [9.295, 8.067, 15.367], [10.749, 3.161, 24.363], [3.023, 1.398, 22.604], [7.28, 5.439, 19.804], [5.554, 8.39, 22.41], [8.275, 8.403, 22.614], [0.497, 4.805, 20.198], [4.966, 8.254, 18.416], [6.656, 3.199, 20.531], [5.546, 4.895, 22.402], [2.693, 3.153, 24.414], [2.392, 3.975, 16.319], [6.192, 1.221, 20.376], [1.521, 3.104, 20.473], [4.127, 4.785, 16.663], [10.805, 8.414, 22.419], [1.773, 10.55, 20.539], [8.269, 4.904, 22.602], [4.137, 6.648, 22.886], [7.94, 3.15, 24.414], [9.387, 6.653, 22.898], [1.549, 4.902, 23.992], [1.329, 0.636, 16.865], [5.552, 1.392, 22.407], [0.588, 6.751, 16.199], [5.502, 6.641, 24.364], [10.733, 1.441, 20.079], [8.006, 1.423, 19.27], [8.612, 9.752, 18.925], [0.907, 8.741, 20.445], [5.498, 3.148, 24.361], [9.756, 10.085, 20.763], [1.865, 1.681, 18.568], [1.555, 8.403, 24.002], [1.55, 1.402, 23.997], [10.346, 8.368, 18.774], [4.138, 10.149, 22.891], [7.945, 6.646, 24.423], [9.383, 3.154, 22.889], [9.309, 6.385, 20.711], [10.755, 10.161, 24.383], [4.133, 3.149, 22.884], [4.15, 3.16, 20.844], [7.638, 7.754, 19.645], [4.872, 1.418, 18.966], [8.01, 3.455, 19.132], [2.599, 8.646, 18.441], [6.795, 4.898, 23.99], [5.328, 4.802, 20.282], [9.391, 10.154, 22.903], [3.024, 8.401, 22.607], [5.642, 8.462, 20.246], [10.214, 0.514, 18.345], [1.397, 6.724, 20.105], [0.311, 1.598, 15.555], [9.432, 10.332, 14.711], [1.46, 4.998, 18.236], [6.74, 10.712, 16.668], [9.239, 2.019, 13.824], [8.919, 5.931, 16.439], [1.288, 4.312, 17.008], [9.848, 1.15, 14.703], [5.081, 3.212, 13.193], [0.624, 9.41, 16.153], [4.531, 1.138, 16.38], [5.113, 4.824, 14.984], [9.738, 3.12, 13.194], [6.492, 2.53, 16.706], [3.395, 6.797, 17.244], [1.532, 0.94, 12.7], [3.214, 0.934, 16.277], [7.509, 9.786, 17.298], [9.588, 4.938, 17.114], [9.481, 4.791, 18.497], [0.578, 3.332, 12.986], [3.74, 7.936, 18.007], [9.984, 9.278, 15.404], [4.698, 4.614, 18.476], [5.053, 4.489, 13.673], [7.288, 1.457, 16.409], [5.398, 10.561, 16.418], [10.522, 4.132, 16.515], [8.111, 6.531, 20.022], [9.758, 6.925, 15.942]]}, "run_times": ["melt and quench of 2 cells with the learned potential PET-MAD, 64 runs (174 atoms): 2,327 to 4,877 s each on 4 vCPUs (AMD EPYC, Intel Xeon).", "r²SCAN relaxation, 128 runs (174 atoms): 106 to 581 s each on 16 vCPUs (AMD EPYC, Intel Xeon).", "HSE06 single point, 4 runs (174 atoms): 406 to 969 s each on 16 vCPUs (AMD EPYC, Intel Xeon)."]}